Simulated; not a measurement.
{"formula": "LaCo5P3", "space_group": "Cmcm", "property": "vacancy", "of": {"defect": "Co vacancy", "site": ["Co", "4a", 0, 0, 0], "charge": 0}, "method": {"name": "r²SCAN supercell, relaxed in a fixed cell", "program": "dft", "known_error": "In 25 pure metals the vacancy's energy was 0.3 eV from the measured one on average and up to 1.1 eV off; no alloy or metallic compound was checked, and of magnetic compounds only two oxides, whose O vacancies were 0.3 and 0.9 eV too high."}, "notes": ["It is in a ferromagnetic supercell of 90 atoms that repeats every 10.7 Å.", "In the compound the chemical potential of Co is at most its element's, and wherever it is lower, the vacancy costs less by as much.", "An element's sites are numbered in the order in which the structure lists them.", "The remaining notes are on the crystal's structure and ground state.", "r²SCAN can give a metal moments that are too large, or that the real one lacks, and can choose the wrong order."], "caution": "The crystal's structure or ground state is in some doubt; see the notes after the results.", "structure": {"cell": {"a": 3.623, "b": 11.489, "c": 11.32}, "sites": [["La", "4c", 0, 0.1638, 0.25], ["Co", "4a", 0, 0, 0], ["Co", "8f", 0, 0.1968, 0.5671], ["Co", "8f", 0, 0.45, 0.1479], ["P", "4c", 0, 0.8826, 0.25], ["P", "8f", 0, 0.3817, 0.535]], "relaxed_in": "r²SCAN", "starting_structure": "a calculated one from the Materials Project"}, "values": {"formation_energy_with_its_atom_put_in_its_element_eV": 0.69, "the_same_with_no_atom_moved_eV": 0.94, "element_as": "ferromagnetic fcc Co (space group Fm-3m, lower in r²SCAN than its usual form)", "change_of_net_moment_muB": -2.8}, "ground_state": {"method": "r²SCAN", "program": "dft", "energy_above_hull_meV_per_atom": 0, "magnetic_order": "ferromagnetic"}, "notes_on_the_results": {"notes": ["Of the sites that DFT relaxed, the cheapest is Co1.", "Relaxing moves the nearest atoms: 4 P by 0.01 Å inwards; 6 Co by between 0.14 Å inwards and 0.01 Å outwards.", "A learned potential (PET-OMat) gave DFT its first guesses, and found no other low minimum by pushing the atoms around this vacancy. Also relaxed: Co3, 0.21 eV higher (its largest move is P's 0.09 Å); Co2, 0.42 eV higher (its largest move is Co's 0.12 Å). That comparison is only on the relaxation's coarser k-points.", "The remaining notes are on the crystal's structure and ground state.", "Learned potentials relaxed some other structures of this formula and put them higher, and DFT didn't calculate them, so one may still be lower."]}, "run_times": {"this_property": ["The learned potential PET-OMat, relaxations of a supercell with a vacancy (89 atoms, 3 defect positions): 38 s on 16 vCPUs (AMD EPYC).", "r²SCAN relaxation in a fixed cell, 4 runs (16 k-points, spin-polarised): from 2.6 min (90 atoms, 4 steps) to 10 min (89 atoms, 7 steps) on 16 vCPUs (Intel Xeon), summing to 24 min.", "r²SCAN single point, 5 runs (spin-polarised): from 67 s (89 atoms, 16 k-points) to 7.2 min (89 atoms, 128 k-points) on 16 vCPUs, summing to 16 min.", "r²SCAN single point (18 atoms, 80 k-points, spin-polarised): 44 s on 4 vCPUs (Intel Xeon).", "Together these used 11 vCPU-hours.", "Its runs, timed or not, include those on the perfect crystal, but not any shared ones behind its element's energy."]}}